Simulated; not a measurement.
{"formula": "CsRbNpF6", "space_group": "P-31c", "property": "relaxed structure and formation energy", "method": {"name": "r²SCAN", "program": "dft", "known_error": "On compounds of Pa to Cm in our tests, with or without rVV10, it missed over 50 measured formation enthalpies by 0.07 to 0.08 eV per atom and 147 volumes by 2.2% on average."}, "notes": ["The values with spin–orbit coupling rest on a further run, with no atom moved and the spins started along c. All the others leave it out. With Pa to Cm we haven't tested the coupling's effect on the formation energy against measurement, and it can differ much between functionals and between programs.", "The hull is built from a list of measured and predicted phases of these elements, in the same method. Most of those were relaxed by a learned potential and then loosely by DFT, which in a few left the potential's cell as it was.", "In our tests the cohesive energies of Th to Cm missed by up to 1 eV per atom.", "The formation energy is relative to bcc Cs, bcc Rb, α-Np and F₂ molecules.", "Our list of phases has no other structure of this formula, so none was compared.", "A partly filled 5f shell has several states in r²SCAN, and a calculation can end in one that is up to 0.1 eV per atom above the lowest, with another gap and another ranking of the magnetic orders.", "The moments on neptunium are the spins alone, without the orbital moment, which opposes the spin and is usually as large or larger. The real moments on neptunium, and their order, may be quite different, or they may vanish.", "Neptunium has no stable isotope, so this crystal is radioactive.", "Its gap is called direct or indirect in the zone of the magnetic cell, which is twice as large as the crystal's primitive cell and folds its bands. r²SCAN puts the filled 5f levels of neptunium too high and the empty ones too low, so the real gap may be much wider than r²SCAN's, as it was by 1.5 to 2 eV in our tests of three dioxides.", "r²SCAN can choose the wrong magnetic order, or give one to a crystal that really has none."], "structure": {"cell": {"a": 6.943, "c": 10.726}, "sites": [["Cs", "2b", 0, 0, 0], ["Rb", "2c", "1/3", "2/3", 0.25], ["Np", "2d", "2/3", "1/3", 0.25], ["F", "12i", 0.0675, 0.4063, 0.6404]], "relaxed_in": "r²SCAN", "before_relaxation": {"source": "a calculated one from the Alexandria database", "space_group": "P-31c", "cell": {"a": 7.074, "c": 10.158}, "sites": [["Cs", "2b", 0, 0, 0], ["Rb", "2c", "1/3", "2/3", 0.25], ["Np", "2d", "2/3", "1/3", 0.25], ["F", "12i", 0.0716, 0.4096, 0.6352]]}}, "values": {"formation_energy_eV_per_atom": -3.578, "energy_above_hull_meV_per_atom": 48, "cohesive_energy_eV_per_atom": 4.81, "band_gap_eV": 2.02, "gap_is_direct": true, "least_direct_gap_eV": 2.02, "density_g_per_cm3": 4.22, "volume_Å3_per_atom": 24.87, "magnetic_order": "antiferromagnetic", "kind_of_order_is_decided_in_this_method": true, "net_moment_μB_per_formula_unit": 0.0, "formation_energy_with_spin_orbit_eV_per_atom": -3.577, "band_gap_with_spin_orbit_eV": 1.95, "dimensions_of_bonding": 3, "is_polar": false, "nearest_neighbours_Å": {"Np–F": 2.17, "Rb–F": 2.82, "Cs–F": 3.02}, "neighbours": {"Cs": "6 F at 3.02 Å [CsF₆ octahedron, angles 83 to 97°]", "Rb": "6 F at 2.82 Å", "Np": "6 F at 2.17 Å [NpF₆ octahedron, angles 85 to 93°]", "F": "1 Np at 2.17 Å, 1 Rb at 2.82 Å and 1 Cs at 3.02 Å"}, "lowest_mixture_of_other_formulas": [{"formula": "Cs2NpF6", "space_group": "P-3m1", "share_of_atoms": 0.5, "formation_energy_eV_per_atom": -3.622, "structure_is_from": "OQMD"}, {"formula": "Rb2NpF6", "space_group": "Cmcm", "share_of_atoms": 0.5, "formation_energy_eV_per_atom": -3.629, "structure_is_by_analogy": true}], "energy_above_that_mixture_meV_per_atom": 48}, "notes_on_the_results": {"notes": ["DFT reaches this structure both by itself and after a learned potential has taken the relaxation's first steps. No distortion of lower symmetry was looked for, except any that an order of spins or orbitals brings, so the crystal may be unstable against one."]}, "run_times": {"relaxation_and_ground_state": ["The learned potential PET-OMat, first guess at the structure, which DFT may not use (18 atoms): 11 s on 4 vCPUs (AMD EPYC).", "r²SCAN single point, 4 runs (18 atoms): from 17 s (75 k-points, light settings) to 72 s (32 k-points, spin-polarised) on 4 vCPUs (Intel Xeon), summing to 3.3 min.", "r²SCAN single point, 15 runs (spin-polarised): from 14 s (36 atoms, 50 k-points, light settings) to 5.8 min (36 atoms, 48 k-points, light settings) on 16 vCPUs, summing to 18 min.", "r²SCAN relaxation, 5 runs (spin-polarised): from 18 s (18 atoms, 48 k-points, 2 steps) to 3.5 min (18 atoms, 144 k-points, 8 steps) on 16 vCPUs, summing to 9.7 min.", "r²SCAN single point with band energies, 3 runs (36 atoms, spin-polarised): from 86 s (12 k-points, bands at 11 k-points) to 1.8 min (54 k-points, bands at 53 k-points) on 16 vCPUs, summing to 4.9 min.", "r²SCAN+SOC single point with band energies (36 atoms, 12 k-points, bands at 11 k-points): 5.3 min on 16 vCPUs (AMD EPYC).", "Together these used 10 vCPU-hours."]}}